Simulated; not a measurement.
{"formula": "La2Au2Zn", "space_group": "C2/m", "property": "plasma frequency and Fermi velocity", "method": {"name": "r²SCAN", "program": "The DFT code and BoltzTraP2 26.3.1", "known_error": "In our tests on 28 metals, its plasma frequencies missed the measured ones by 13% in the median and were mostly too high, most of all in the magnets Fe and FeSn, at 1.7 and 2.6 times the measured."}, "notes": ["BoltzTraP2 interpolated the bands from 5408 irreducible k-points. The sums over the Fermi surface are at 300 K, without spin–orbit coupling. The plasma frequency is Drude's, unscreened. All electrons are taken to have one mean free path λ, which isn't calculated. Correlations that make electrons heavier are left out."], "structure": {"cell": {"a": 11.028, "b": 4.511, "c": 11.294, "beta": 117.26}, "sites": [["La", "4i", 0.0194, 0, 0.3456], ["La", "4i", 0.1884, 0, 0.1115], ["Au", "4i", 0.3508, 0, 0.4279], ["Au", "4i", 0.4767, 0, 0.1196], ["Zn", "4i", 0.278, 0, 0.653]], "relaxed_in": "r²SCAN", "starting_structure": "a calculated one from the Alexandria database"}, "values": {"plasma_frequency_eV": 2.76, "rms_fermi_velocity_1e5_m_per_s": 2.83, "resistivity_times_mean_free_path_1e-16_ohm_m2": 20.4, "lowest_plasma_frequency_eV": 2.53, "highest_plasma_frequency_eV": 2.88, "resistivity_times_mean_free_path_along_best_axis_1e-16_ohm_m2": 18.8, "resistivity_times_mean_free_path_along_worst_axis_1e-16_ohm_m2": 23.3}, "ground_state": {"method": "r²SCAN", "program": "dft", "energy_above_hull_meV_per_atom": 40, "magnetic_order": "none"}, "notes_on_the_results": {"notes": ["The plasma frequency is 2.88 eV along b, 2.85 at 20° from the normal to the bc plane and 2.53 at 20° from c, with a root mean square of 2.76. On their own k-mesh, these sums have 0.91 states per eV and atom at the Fermi level.", "The resistivity times λ is 18.8 × 10⁻¹⁶ Ω m² at 11° from [101], 19.6 along b and 23.3 at 10° from [10−1], with a harmonic mean of 20.4."]}, "run_times": {"this_property": ["r²SCAN single point with band energies, 14 runs (10 atoms, 200 k-points): from 13 s (bands at 86 k-points) to 53 s (bands at 1,082 k-points) on 16 vCPUs (AMD EPYC), summing to 8.7 min.", "BoltzTraP2, band interpolation and Boltzmann transport, 4 runs (10 atoms, 8 bands): from 2 s (86 irreducible k-points) to 19 s (1,876 irreducible k-points) on 4 vCPUs (AMD EPYC), summing to 27 s.", "BoltzTraP2, band interpolation and Boltzmann transport (10 atoms, 8 bands, 5,408 irreducible k-points): 59 s on 32 vCPUs (AMD EPYC).", "Together these used 2.9 vCPU-hours."]}}